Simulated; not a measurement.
{"formula": "C8H18Cl6N10P6", "space_group": "P-1", "property": "band gap", "method": {"name": "HSE06, without phonons or spin–orbit coupling, but for the values that name the coupling", "program": "dft", "known_error": "In our tests on crystals of molecules or rare-gas atoms, HSE06's gap was 2 to 4.6 eV narrower than our G₀W₀'s and 3.8 narrower than one measured band gap, though 0.3 above one edge of absorption."}, "notes": ["HSE06's band edges were sought on its k-mesh, at points where the ground state's bands lie at or near their edges, and where its own levels pointed to a narrower gap. So a place that symmetry doesn't fix is usually taken from those bands, and is only rough.", "Coordinates of k are in the reciprocal axes of the conventional cell."], "values": {"band_gap_eV": 5.03, "gap_type": "indirect", "valence_top_at": "near k = (0.35, 0.08, −0.33)", "conduction_bottom_at": "zone-boundary point k = (0, 0, 0.5)", "least_direct_gap_eV": 5.09, "least_direct_gap_at": "zone-boundary point k = (0, 0, 0.5)", "band_gap_with_spin_orbit_eV": 5.03}, "structure": {"cell": {"a": 8.517, "b": 8.727, "c": 9.393, "alpha": 114.57, "beta": 94.56, "gamma": 114.29}, "sites": [["C", "2i", 0.0864, 0.0405, 0.3396], ["C", "2i", 0.1532, 0.0666, 0.1996], ["C", "2i", 0.2107, 0.3805, 0.5606], ["C", "2i", 0.3592, 0.1804, 0.254], ["H", "2i", 0.045, 0.967, 0.6636], ["H", "2i", 0.0712, 0.9055, 0.3296], ["H", "2i", 0.0713, 0.3484, 0.5538], ["H", "2i", 0.1018, 0.1456, 0.1639], ["H", "2i", 0.1029, 0.9247, 0.0919], ["H", "2i", 0.2569, 0.4508, 0.4871], ["H", "2i", 0.2944, 0.4796, 0.688], ["H", "2i", 0.4111, 0.1573, 0.149], ["H", "2i", 0.4068, 0.3349, 0.3237], ["P", "2i", 0.3218, 0.5972, 0.1694], ["P", "2i", 0.3959, 0.183, 0.5415], ["P", "2i", 0.4697, 0.0142, 0.7134], ["N", "2i", 0.214, 0.1988, 0.5019], ["N", "2i", 0.3504, 0.0011, 0.5674], ["N", "2i", 0.3802, 0.7761, 0.1407], ["N", "2i", 0.442, 0.1287, 0.36], ["N", "2i", 0.4477, 0.6122, 0.3123], ["Cl", "2i", 0.0688, 0.5087, 0.1934], ["Cl", "2i", 0.2713, 0.3635, 0.9576], ["Cl", "2i", 0.3, 0.8877, 0.82]], "relaxed_in": "r²SCAN+rVV10", "starting_structure": "a measured one from the Crystallography Open Database"}, "ground_state": {"method": "r²SCAN+rVV10", "program": "dft", "energy_above_hull_meV_per_atom": 158, "band_gap_eV": 3.97, "magnetic_order": "none"}, "notes_on_the_results": {"notes": ["Spin–orbit coupling doesn't change the gap in r²SCAN on this structure, and so is taken not to change HSE06's."]}, "run_times": {"this_property": ["HSE06 single point with band energies (48 atoms, 12 k-points, bands at 8 k-points): 32 s on 16 vCPUs (AMD EPYC).", "r²SCAN single point, 2 runs (48 atoms): 8 s (3×3×3 k-mesh) and 25 s (80 k-points) on 16 vCPUs.", "r²SCAN single point with band energies, 3 runs (48 atoms, 3×3×3 k-mesh): from 16 s (bands at 15 k-points) to 64 s (bands at 108 k-points) on 16 vCPUs (Intel Xeon), summing to 1.7 min.", "r²SCAN+SOC single point with band energies (48 atoms, 3×3×3 k-mesh, with a search for the band edges over many further k-points): 36 s on 16 vCPUs (Intel Xeon).", "Together these used 54 vCPU-minutes.", "Of these, the runs added for a study of the band edges with spin–orbit coupling (methods run: r²SCAN, r²SCAN+SOC) used 46 vCPU-minutes.", "A calculation may also rest on runs that weren't added for it."]}}